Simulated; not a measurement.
{"material": "RhSb on AlGaN₂(0001)", "family": "contacts to nitride semiconductors", "design": {"semiconductor": "AlGaN2", "face": "(0001)", "contact": "RhSb"}, "name": "RhSb on AlGaN₂(0001)", "semiconductor": "AlGaN2", "semiconductor_face": "(0001)", "contact": "RhSb", "contact_structure": "relaxed from COD 9009911", "contact_space_group": "Pnma", "spin": "none, so any magnetic order is left out", "terminating_element": null, "segregated_element": null, "method": "Periodic cells of alternating semiconductor and contact, each with two interfaces and its own orientation of the contact, which takes the strain. The learned potential PET-MAD chose each cell's endings and arrangement. Our DFT code then relaxed all but the semiconductor's middle in r²SCAN (PAW, 480 eV). A barrier joins r²SCAN's Fermi level to the bulk's HSE06 band edges through the electrostatic potential in that middle, with spin–orbit coupling in the valence edge. It is the named face's, and the interface energy is the mean of that face's and the opposite one's. The interface energy is against the bulk semiconductor and the strained contact, whose strain energy is the learned potential's, at the chemical potentials given, which are in the middle of any range that is left free, and against the pure element for any added atoms. That with no reservoir has each cell at the potentials that favour it least, of those that the two crystals allow with the difference between the two mixed elements held as given. A relaxation has settled once its forces are under 0.12 eV/Å and the next step promises under 0.03 eV, or once they are under 0.35 eV/Å and two steps have gained under 0.03 eV.", "check_against_measurements": {"summary": "This method failed its comparison with measurements on such contacts. Against published electron barriers of 13 contacts on GaN and AlN, it was 1.16 eV off (root mean square), though studies of n-type and p-type layers differ by more than that among themselves. Within one study, the difference between two contacts was 1.00 eV off, which is worse than the 0.42 eV of predicting none. AlGaN₂, BN, most compounds and interface energies are unchecked. That comparison came before the search was made to favour stoichiometric faces, and a rerun of most of its cases was still worse than predicting none. The calculated gaps of GaN and AlN are 3.15 and 5.61 eV, against a measured 3.43 (Liu et al., MRS Proceedings) and 6.02 (Physical Review B 82, 075208, 2010). So these values are this method's, and aren't known to be a real contact's.", "properties": {}}, "notes": ["across this face the ordered alloy is a stack of pure planes, and each face is tried with only three of its four endings, so which parent compound's layer the contact meets, and a surplus of up to a plane, needn't be a preference", "on this polar face the barrier is rough, as the potential's slope in the semiconductor's middle is followed in a straight line to the face", "every interface is clean and at 0 K; the search lets the outer 3 to 4 Å of each crystal mix, which for a reactive metal can take up most or all of the contact, as that may be only 11 Å thick", "the search is short and can miss the lowest arrangement, and the barriers have no image lowering or band bending", "the k-mesh is shifted to leave out the zone's centre, so states at a band's very edge aren't sampled; a negative barrier means that the Fermi level lies in the band, and its size is rough", "VASP supplied the band edges' small steps from the k-mesh to the true extrema, and the spin–orbit shift", "the two mixed elements' chemical potentials differ as the energies of formation of AlN and GaN do, or as nearly as the contact allows", "in choosing the cells, any more or less N than a stoichiometric face has was priced at whichever end of the semiconductor's range of chemical potentials favours it least", "AlGaN₂ is an ordered crystal, which stands for the alloy with equal parts", "the search could add or remove outer atoms, so the element that meets the contact needn't be the one that usually ends this face"], "electron_barrier_eV": 1.1, "hole_barrier_eV": 3.09, "hse06_band_gap_eV": 4.18, "interface_energy_J_per_m2": 2.13, "interface_energy_with_no_reservoir_J_per_m2": 2.4, "values_are": "means over the cells", "cells_without_a_result": 0, "barrier_standard_error_eV": 0.19, "barrier_standard_error_is": "from the 0.27 eV by which such a contact's cells usually scatter", "chemical_potentials_against_the_elements_eV": {"Al": -2.6, "Ga": -0.65, "N": -0.65, "Rh": -0.52, "Sb": -0.52}, "cells": [{"contact_face": "(100)", "contact_strains_percent": [-1.7, -6.5], "area_angstrom2": 68.5, "formula": "Al32Ga40N72Rh30Sb36", "electron_barrier_eV": 1.09, "hole_barrier_eV": 3.1, "interface_energy_J_per_m2": 2.11, "rough_electron_barrier_at_the_opposite_face_eV": 2.25, "k_mesh": [4, 4, 1], "largest_force_eV_per_angstrom": 0.041, "relaxation_settled": true, "thickest_mixed_layer_angstrom": 0.0, "contact_atoms": 66, "contact_atoms_over_3.6_angstrom_from_the_semiconductors": 54, "structure_from_the_learned_potential": {"lattice_angstrom": [[6.291, 0.0, 0.0], [0.0, 10.896, 0.0], [1.079, 3.027, 41.727]], "species": ["Sb", "Sb", "Sb", "Rh", "Rh", "Rh", "Rh", "Rh", "Rh", "Sb", "Sb", "Sb", "Sb", "Sb", "Sb", "N", "N", "N", "N", "N", "N", "N", "N", "Ga", "Ga", "Ga", "Ga", "Ga", "Ga", "Ga", "Ga", "N", "N", "N", "N", "N", "N", "N", "N", "Al", "Al", "Al", "Al", "Al", "Al", "Al", "Al", "N", "N", "N", "N", "N", "N", "N", "N", "Ga", "Ga", "Ga", "Ga", "Ga", "Ga", "Ga", "Ga", "N", "N", "N", "N", "N", "N", "N", "N", "Al", "Al", "Al", "Al", "Al", "Al", "Al", "Al", "N", "N", "N", "N", "N", "N", "N", "N", "Ga", "Ga", "Ga", "Ga", "Ga", "Ga", "Ga", "Ga", "N", "N", "N", "N", "N", "N", "N", "N", "Al", "Al", "Al", "Al", "Al", "Al", "Al", "Al", "N", "N", "N", "N", "N", "N", "N", "N", "Ga", "Ga", "Ga", "Ga", "Ga", "Ga", "Ga", "Ga", "N", "N", "N", "N", "N", "N", "N", "N", "Al", "Al", "Al", "Al", "Al", "Al", "Al", "Al", "N", "N", "N", "N", "N", "N", "N", "N", "Ga", "Ga", "Ga", "Ga", "Ga", "Ga", "Ga", "Ga", "Sb", "Sb", "Sb", "Sb", "Sb", "Sb", "Rh", "Rh", "Rh", "Rh", "Rh", "Rh", "Sb", "Sb", "Sb", "Sb", "Sb", "Sb", "Rh", "Rh", "Rh", "Rh", "Rh", "Rh", "Sb", "Sb", "Sb", "Sb", "Sb", "Sb", "Rh", "Rh", "Rh", "Rh", "Rh", "Rh", "Sb", "Sb", "Sb", "Sb", "Sb", "Sb", "Rh", "Rh", "Rh", "Rh", "Rh", "Rh", "Sb", "Sb", "Sb"], "cartesian_positions_angstrom": [[1.991, 5.126, -15.57], [2.058, 1.465, -15.476], [2.024, 8.89, -15.532], [4.432, 5.153, -14.461], [4.439, 8.921, -14.338], [4.449, 1.426, -14.199], [0.566, 7.024, -14.311], [0.584, 3.252, -14.205], [0.646, 10.654, -13.955], [3.063, 6.976, -13.155], [3.066, 3.379, -13.042], [3.038, 10.635, -12.807], [6.227, 5.199, -12.629], [6.185, 8.65, -12.393], [6.136, 1.615, -12.205], [3.133, 10.85, -10.638], [4.848, 8.216, -10.6], [6.28, 5.41, -10.549], [4.83, 2.628, -10.509], [3.135, 5.422, -10.512], [1.462, 8.225, -10.587], [6.258, 0.157, -10.451], [1.495, 2.635, -10.463], [3.137, 7.269, -10.046], [3.15, 1.804, -9.958], [1.529, 10.019, -9.894], [1.614, 4.481, -9.904], [4.664, 4.49, -9.909], [4.726, 10.019, -9.879], [0.016, 7.227, -9.794], [0.024, 1.862, -9.522], [3.155, 1.81, -7.939], [3.149, 7.294, -8.002], [4.725, 4.52, -7.925], [4.715, 9.994, -7.922], [1.566, 10.002, -7.927], [6.29, 7.24, -7.882], [1.565, 4.528, -7.916], [6.293, 1.816, -7.673], [3.145, 5.466, -7.391], [1.59, 8.172, -7.352], [1.611, 2.738, -7.272], [4.702, 8.168, -7.345], [6.288, 10.867, -7.265], [3.142, 0.007, -7.329], [6.29, 5.418, -7.315], [4.688, 2.735, -7.267], [-0.003, -0.02, -5.395], [3.144, -0.001, -5.439], [1.59, 2.731, -5.396], [-0.002, 5.443, -5.429], [4.702, 2.731, -5.394], [3.146, 5.46, -5.473], [1.576, 8.172, -5.455], [4.714, 8.171, -5.451], [4.709, 9.978, -4.753], [1.578, 9.978, -4.754], [0.001, 1.819, -4.76], [4.708, 4.553, -4.758], [3.146, 1.809, -4.739], [1.582, 4.553, -4.76], [0.0, 7.265, -4.772], [3.145, 7.262, -4.77], [4.718, 9.988, -2.798], [1.573, 9.988, -2.798], [0.0, 1.816, -2.798], [4.718, 4.54, -2.798], [3.145, 1.816, -2.798], [1.573, 4.54, -2.798], [0.0, 7.264, -2.798], [3.145, 7.264, -2.798], [0.0, 0.0, -2.226], [3.145, 0.0, -2.226], [1.573, 2.724, -2.226], [0.0, 5.448, -2.226], [4.718, 2.724, -2.226], [3.145, 5.448, -2.226], [1.573, 8.172, -2.226], [4.718, 8.172, -2.226], [0.0, 0.0, -0.334], [3.145, 0.0, -0.334], [1.573, 2.724, -0.334], [0.0, 5.448, -0.334], [4.718, 2.724, -0.334], [3.145, 5.448, -0.334], [1.573, 8.172, -0.334], [4.718, 8.172, -0.334], [4.718, 9.988, 0.334], [1.573, 9.988, 0.334], [0.0, 1.816, 0.334], [4.718, 4.54, 0.334], [3.145, 1.816, 0.334], [1.573, 4.54, 0.334], [0.0, 7.264, 0.334], [3.145, 7.264, 0.334], [4.718, 9.988, 2.3], [1.573, 9.988, 2.3], [0.0, 1.816, 2.3], [4.718, 4.54, 2.3], [3.145, 1.816, 2.3], [1.573, 4.54, 2.3], [0.0, 7.264, 2.3], [3.145, 7.264, 2.3], [0.0, 0.0, 2.872], [3.145, 0.0, 2.872], [1.573, 2.724, 2.872], [0.0, 5.448, 2.872], [4.718, 2.724, 2.872], [3.145, 5.448, 2.872], [1.573, 8.172, 2.872], [4.718, 8.172, 2.872], [-0.002, 0.004, 4.78], [3.143, -0.004, 4.771], [1.576, 2.724, 4.772], [-0.002, 5.446, 4.786], [4.712, 2.727, 4.783], [3.148, 5.452, 4.779], [1.57, 8.171, 4.775], [4.718, 8.171, 4.776], [4.712, 9.988, 5.416], [1.573, 9.987, 5.415], [0.003, 1.825, 5.411], [4.714, 4.542, 5.423], [3.141, 1.807, 5.416], [1.579, 4.537, 5.412], [-0.001, 7.267, 5.421], [3.144, 7.27, 5.418], [3.139, 1.794, 7.4], [3.144, 7.275, 7.403], [1.593, 4.536, 7.393], [4.708, 9.986, 7.399], [0.006, 1.841, 7.397], [6.294, 7.258, 7.416], [1.568, 9.985, 7.397], [4.709, 4.541, 7.446], [6.285, 0.012, 7.894], [3.133, -0.015, 7.964], [4.7, 2.699, 7.921], [1.574, 8.179, 7.95], [0.03, 5.434, 7.919], [4.716, 8.174, 7.949], [3.126, 5.477, 7.952], [1.593, 2.731, 7.959], [6.266, 0.048, 9.776], [4.67, 2.7, 9.866], [0.05, 5.39, 9.842], [3.113, -0.043, 9.906], [4.729, 8.172, 9.875], [1.566, 8.174, 9.878], [1.623, 2.738, 9.885], [3.132, 5.511, 9.901], [1.491, 9.996, 10.532], [4.708, 4.544, 10.238], [6.304, 1.844, 10.428], [6.295, 7.221, 10.447], [4.731, 10.003, 10.511], [1.622, 4.524, 10.676], [3.127, 1.758, 10.613], [3.149, 7.334, 10.607], [6.242, 2.726, 12.996], [6.172, 6.448, 13.021], [6.17, 9.988, 12.803], [2.875, 4.534, 13.374], [3.129, 1.038, 13.388], [3.122, 8.132, 13.371], [5.512, 4.555, 14.712], [1.749, 10.038, 14.674], [5.522, 0.873, 14.681], [5.506, 8.292, 14.702], [1.708, 6.429, 14.819], [1.708, 2.697, 14.858], [4.02, 10.029, 16.014], [4.117, 6.405, 15.988], [4.127, 2.723, 16.024], [0.995, 4.578, 16.672], [0.978, 8.27, 16.646], [0.978, 0.858, 16.682], [4.844, 4.59, 17.828], [4.831, 8.24, 17.824], [4.829, 0.875, 17.86], [2.374, 6.445, 17.935], [2.375, 9.988, 18.055], [2.368, 2.719, 17.954], [6.24, 6.429, 19.161], [6.247, 9.98, 19.249], [6.213, 2.737, 19.148], [3.084, 4.594, 19.769], [3.14, 8.185, 19.867], [3.096, 0.919, 19.849], [5.521, 4.603, 20.967], [5.548, 8.17, 21.118], [5.537, 0.922, 21.039], [1.691, 6.387, 21.142], [1.712, 9.987, 21.212], [1.682, 2.772, 21.084], [4.111, 6.342, 22.389], [4.144, 10.022, 22.414], [4.127, 2.778, 22.274], [0.946, 4.553, 22.948], [1.017, 8.165, 23.072], [0.991, 0.972, 22.985], [4.842, 4.469, 24.235], [4.839, 8.161, 24.233], [4.842, 1.064, 24.21], [2.381, 6.269, 24.364], [2.375, 10.069, 24.354], [2.393, 2.797, 24.264], [6.216, 6.277, 25.52], [6.172, 10.089, 25.466], [6.362, 2.78, 25.567]]}, "structure_relaxed_in_r2scan": {"lattice_angstrom": [[6.291, 0.0, 0.0], [0.0, 10.896, 0.0], [1.113, 3.016, 41.726]], "species": ["Sb", "Sb", "Sb", "Rh", "Rh", "Rh", "Rh", "Rh", "Rh", "Sb", "Sb", "Sb", "Sb", "Sb", "Sb", "N", "N", "N", "N", "N", "N", "N", "N", "Ga", "Ga", "Ga", "Ga", "Ga", "Ga", "Ga", "Ga", "N", "N", "N", "N", "N", "N", "N", "N", "Al", "Al", "Al", "Al", "Al", "Al", "Al", "Al", "N", "N", "N", "N", "N", "N", "N", "N", "Ga", "Ga", "Ga", "Ga", "Ga", "Ga", "Ga", "Ga", "N", "N", "N", "N", "N", "N", "N", "N", "Al", "Al", "Al", "Al", "Al", "Al", "Al", "Al", "N", "N", "N", "N", "N", "N", "N", "N", "Ga", "Ga", "Ga", "Ga", "Ga", "Ga", "Ga", "Ga", "N", "N", "N", "N", "N", "N", "N", "N", "Al", "Al", "Al", "Al", "Al", "Al", "Al", "Al", "N", "N", "N", "N", "N", "N", "N", "N", "Ga", "Ga", "Ga", "Ga", "Ga", "Ga", "Ga", "Ga", "N", "N", "N", "N", "N", "N", "N", "N", "Al", "Al", "Al", "Al", "Al", "Al", "Al", "Al", "N", "N", "N", "N", "N", "N", "N", "N", "Ga", "Ga", "Ga", "Ga", "Ga", "Ga", "Ga", "Ga", "Sb", "Sb", "Sb", "Sb", "Sb", "Sb", "Rh", "Rh", "Rh", "Rh", "Rh", "Rh", "Sb", "Sb", "Sb", "Sb", "Sb", "Sb", "Rh", "Rh", "Rh", "Rh", "Rh", "Rh", "Sb", "Sb", "Sb", "Sb", "Sb", "Sb", "Rh", "Rh", "Rh", "Rh", "Rh", "Rh", "Sb", "Sb", "Sb", "Sb", "Sb", "Sb", "Rh", "Rh", "Rh", "Rh", "Rh", "Rh", "Sb", "Sb", "Sb"], "cartesian_positions_angstrom": [[2.003, 5.155, -15.538], [2.039, 1.514, -15.549], [2.023, 8.908, -15.562], [4.45, 5.172, -14.419], [4.444, 8.966, -14.321], [4.442, 1.465, -14.239], [0.578, 7.076, -14.312], [0.573, 3.264, -14.23], [0.658, 10.697, -14.018], [3.076, 7.014, -13.145], [3.052, 3.391, -13.062], [3.036, 10.672, -12.85], [6.275, 5.223, -12.639], [6.189, 8.694, -12.404], [6.125, 1.607, -12.246], [3.127, 10.858, -10.637], [4.839, 8.21, -10.56], [6.288, 5.41, -10.547], [4.81, 2.647, -10.477], [3.139, 5.434, -10.449], [1.478, 8.227, -10.537], [6.249, 0.144, -10.458], [1.514, 2.648, -10.415], [3.142, 7.277, -10.046], [3.153, 1.806, -9.95], [1.532, 10.032, -9.901], [1.617, 4.485, -9.894], [4.672, 4.494, -9.904], [4.712, 10.02, -9.885], [0.018, 7.227, -9.798], [0.018, 1.862, -9.552], [3.156, 1.802, -7.912], [3.148, 7.294, -7.971], [4.729, 4.522, -7.903], [4.711, 9.994, -7.912], [1.564, 10.004, -7.916], [6.291, 7.238, -7.871], [1.561, 4.529, -7.891], [6.29, 1.813, -7.689], [3.145, 5.468, -7.398], [1.589, 8.174, -7.357], [1.606, 2.734, -7.285], [4.702, 8.168, -7.349], [6.285, 10.87, -7.276], [3.14, 0.004, -7.324], [6.291, 5.42, -7.307], [4.691, 2.733, -7.275], [-0.003, -0.017, -5.392], [3.143, -0.003, -5.424], [1.588, 2.729, -5.394], [-0.001, 5.444, -5.412], [4.704, 2.73, -5.389], [3.146, 5.458, -5.462], [1.575, 8.173, -5.445], [4.716, 8.172, -5.441], [4.71, 9.978, -4.759], [1.576, 9.978, -4.76], [0.001, 1.819, -4.768], [4.707, 4.552, -4.764], [3.146, 1.809, -4.747], [1.584, 4.55, -4.767], [0.001, 7.266, -4.776], [3.145, 7.262, -4.778], [4.718, 9.988, -2.798], [1.573, 9.988, -2.798], [0.0, 1.816, -2.798], [4.718, 4.54, -2.798], [3.145, 1.816, -2.798], [1.573, 4.54, -2.798], [0.0, 7.264, -2.798], [3.145, 7.264, -2.798], [0.0, 0.0, -2.226], [3.145, 0.0, -2.226], [1.573, 2.724, -2.226], [0.0, 5.448, -2.226], [4.718, 2.724, -2.226], [3.145, 5.448, -2.226], [1.573, 8.172, -2.226], [4.718, 8.172, -2.226], [0.0, 0.0, -0.334], [3.145, 0.0, -0.334], [1.573, 2.724, -0.334], [0.0, 5.448, -0.334], [4.718, 2.724, -0.334], [3.145, 5.448, -0.334], [1.573, 8.172, -0.334], [4.718, 8.172, -0.334], [4.718, 9.988, 0.334], [1.573, 9.988, 0.334], [0.0, 1.816, 0.334], [4.718, 4.54, 0.334], [3.145, 1.816, 0.334], [1.573, 4.54, 0.334], [0.0, 7.264, 0.334], [3.145, 7.264, 0.334], [4.718, 9.988, 2.3], [1.573, 9.988, 2.3], [0.0, 1.816, 2.3], [4.718, 4.54, 2.3], [3.145, 1.816, 2.3], [1.573, 4.54, 2.3], [0.0, 7.264, 2.3], [3.145, 7.264, 2.3], [0.0, 0.0, 2.872], [3.145, 0.0, 2.872], [1.573, 2.724, 2.872], [0.0, 5.448, 2.872], [4.718, 2.724, 2.872], [3.145, 5.448, 2.872], [1.573, 8.172, 2.872], [4.718, 8.172, 2.872], [-0.008, 0.002, 4.773], [3.137, -0.004, 4.764], [1.572, 2.723, 4.768], [-0.008, 5.443, 4.778], [4.709, 2.725, 4.774], [3.141, 5.45, 4.772], [1.566, 8.169, 4.769], [4.714, 8.169, 4.769], [4.706, 9.985, 5.424], [1.566, 9.985, 5.425], [-0.002, 1.823, 5.423], [4.706, 4.538, 5.434], [3.138, 1.805, 5.427], [1.572, 4.536, 5.424], [-0.005, 7.263, 5.43], [3.14, 7.266, 5.427], [3.133, 1.791, 7.394], [3.135, 7.27, 7.394], [1.574, 4.534, 7.388], [4.696, 9.979, 7.384], [-0.003, 1.832, 7.39], [6.283, 7.254, 7.401], [1.556, 9.979, 7.388], [4.691, 4.533, 7.424], [6.269, 0.005, 7.924], [3.124, -0.022, 7.986], [4.694, 2.697, 7.95], [1.564, 8.172, 7.969], [0.004, 5.429, 7.944], [4.709, 8.171, 7.969], [3.112, 5.471, 7.976], [1.584, 2.724, 7.979], [6.242, 0.038, 9.784], [4.674, 2.693, 9.87], [0.003, 5.392, 9.839], [3.103, -0.053, 9.899], [4.729, 8.173, 9.869], [1.562, 8.164, 9.874], [1.619, 2.726, 9.876], [3.106, 5.505, 9.901], [1.474, 9.992, 10.558], [4.675, 4.533, 10.32], [6.309, 1.827, 10.475], [6.289, 7.225, 10.484], [4.714, 9.994, 10.589], [1.569, 4.515, 10.702], [3.128, 1.75, 10.624], [3.155, 7.334, 10.616], [6.308, 2.782, 12.984], [6.249, 6.451, 13.041], [6.246, 10.018, 12.865], [2.938, 4.571, 13.308], [3.184, 1.034, 13.393], [3.208, 8.158, 13.374], [5.62, 4.591, 14.784], [1.843, 10.03, 14.778], [5.558, 0.929, 14.702], [5.567, 8.279, 14.738], [1.802, 6.444, 14.821], [1.787, 2.744, 14.837], [4.152, 10.054, 16.03], [4.191, 6.405, 15.989], [4.181, 2.773, 15.976], [1.067, 4.588, 16.698], [1.06, 8.251, 16.676], [1.041, 0.924, 16.669], [4.894, 4.574, 17.844], [4.889, 8.221, 17.86], [4.885, 0.969, 17.86], [2.46, 6.41, 17.93], [2.448, 10.044, 17.982], [2.457, 2.756, 17.935], [6.286, 6.398, 19.162], [6.278, 10.04, 19.183], [6.288, 2.772, 19.178], [3.145, 4.591, 19.798], [3.15, 8.214, 19.819], [3.142, 0.953, 19.827], [5.577, 4.599, 21.051], [5.578, 8.212, 21.052], [5.579, 0.944, 21.063], [1.735, 6.41, 21.122], [1.736, 10.018, 21.14], [1.737, 2.776, 21.123], [4.165, 6.405, 22.344], [4.17, 10.024, 22.361], [4.179, 2.776, 22.299], [1.023, 4.595, 22.99], [1.018, 8.209, 23.015], [1.032, 0.942, 22.998], [4.856, 4.557, 24.194], [4.856, 8.203, 24.232], [4.852, 0.989, 24.187], [2.423, 6.396, 24.292], [2.418, 10.022, 24.308], [2.431, 2.769, 24.218], [6.259, 6.332, 25.504], [6.224, 10.085, 25.489], [6.344, 2.789, 25.525]]}}, {"contact_face": "(001)", "contact_strains_percent": [4.9, -6.5], "area_angstrom2": 68.5, "formula": "Al32Ga40N72Rh24Sb27", "electron_barrier_eV": 1.1, "hole_barrier_eV": 3.08, "interface_energy_J_per_m2": 2.15, "rough_electron_barrier_at_the_opposite_face_eV": 2.83, "k_mesh": [4, 4, 1], "largest_force_eV_per_angstrom": 0.074, "relaxation_settled": true, "thickest_mixed_layer_angstrom": 0.0, "contact_atoms": 51, "contact_atoms_over_3.6_angstrom_from_the_semiconductors": 38, "structure_from_the_learned_potential": {"lattice_angstrom": [[6.291, 0.0, 0.0], [0.0, 10.896, 0.0], [1.429, -4.168, 37.989]], "species": ["Sb", "Sb", "Sb", "Sb", "Sb", "Sb", "Rh", "Rh", "Rh", "Rh", "Rh", "Rh", "Sb", "Sb", "Sb", "N", "N", "N", "N", "N", "N", "N", "N", "Ga", "Ga", "Ga", "Ga", "Ga", "Ga", "Ga", "Ga", "N", "N", "N", "N", "N", "N", "N", "N", "Al", "Al", "Al", "Al", "Al", "Al", "Al", "Al", "N", "N", "N", "N", "N", "N", "N", "N", "Ga", "Ga", "Ga", "Ga", "Ga", "Ga", "Ga", "Ga", "N", "N", "N", "N", "N", "N", "N", "N", "Al", "Al", "Al", "Al", "Al", "Al", "Al", "Al", "N", "N", "N", "N", "N", "N", "N", "N", "Ga", "Ga", "Ga", "Ga", "Ga", "Ga", "Ga", "Ga", "N", "N", "N", "N", "N", "N", "N", "N", "Al", "Al", "Al", "Al", "Al", "Al", "Al", "Al", "N", "N", "N", "N", "N", "N", "N", "N", "Ga", "Ga", "Ga", "Ga", "Ga", "Ga", "Ga", "Ga", "N", "N", "N", "N", "N", "N", "N", "N", "Al", "Al", "Al", "Al", "Al", "Al", "Al", "Al", "N", "N", "N", "N", "N", "N", "Ga", "N", "N", "Ga", "Ga", "Ga", "Ga", "Ga", "Ga", "Ga", "Sb", "Sb", "Sb", "Sb", "Sb", "Sb", "Rh", "Rh", "Rh", "Rh", "Rh", "Rh", "Sb", "Sb", "Sb", "Sb", "Sb", "Sb", "Rh", "Rh", "Rh", "Rh", "Rh", "Rh", "Sb", "Sb", "Sb", "Sb", "Sb", "Sb", "Rh", "Rh", "Rh", "Rh", "Rh", "Rh"], "cartesian_positions_angstrom": [[-0.119, 3.55, -15.492], [-0.118, 7.35, -15.516], [0.182, 0.007, -15.304], [3.618, 9.161, -14.444], [3.631, 1.734, -14.425], [3.908, 5.448, -14.261], [1.907, 7.025, -13.957], [1.913, 3.874, -13.929], [5.245, 3.216, -12.973], [5.212, 7.659, -12.992], [6.053, 0.01, -12.668], [3.138, 10.883, -12.571], [0.279, 5.452, -12.484], [1.244, 8.872, -12.395], [1.29, 2.008, -12.374], [4.742, 8.107, -10.673], [4.75, 2.771, -10.631], [6.221, 0.011, -10.474], [3.115, -0.004, -10.471], [1.542, 8.27, -10.432], [0.084, 5.446, -10.424], [1.546, 2.631, -10.414], [3.141, 5.433, -10.485], [3.169, 7.23, -9.982], [4.684, 9.903, -9.945], [4.685, 4.544, -9.915], [3.236, 1.827, -9.886], [6.255, 7.295, -9.828], [1.669, 4.509, -9.828], [6.178, 1.813, -9.782], [1.532, 10.095, -9.741], [4.709, 9.969, -7.924], [3.141, 7.281, -7.939], [3.166, 1.82, -7.905], [4.736, 4.538, -7.909], [6.29, 7.263, -7.887], [1.576, 4.514, -7.876], [6.274, 1.81, -7.85], [1.56, 10.008, -7.831], [3.157, 5.458, -7.364], [4.701, 8.168, -7.33], [1.584, 8.167, -7.326], [0.005, 5.435, -7.329], [3.161, 0.003, -7.32], [1.579, 2.71, -7.317], [4.714, 2.745, -7.3], [6.257, 10.887, -7.296], [-0.012, -0.003, -5.409], [3.148, 0.002, -5.423], [1.574, 2.716, -5.422], [0.003, 5.448, -5.429], [4.714, 2.73, -5.411], [3.148, 5.452, -5.447], [1.573, 8.17, -5.428], [4.715, 8.17, -5.43], [4.712, 9.981, -4.755], [1.571, 9.987, -4.766], [-0.003, 1.818, -4.759], [4.716, 4.55, -4.765], [3.146, 1.816, -4.756], [1.579, 4.542, -4.772], [-0.0, 7.264, -4.767], [3.144, 7.26, -4.766], [4.718, 9.988, -2.798], [1.573, 9.988, -2.798], [0.0, 1.816, -2.798], [4.718, 4.54, -2.798], [3.145, 1.816, -2.798], [1.573, 4.54, -2.798], [0.0, 7.264, -2.798], [3.145, 7.264, -2.798], [0.0, 0.0, -2.226], [3.145, 0.0, -2.226], [1.573, 2.724, -2.226], [0.0, 5.448, -2.226], [4.718, 2.724, -2.226], [3.145, 5.448, -2.226], [1.573, 8.172, -2.226], [4.718, 8.172, -2.226], [0.0, 0.0, -0.334], [3.145, 0.0, -0.334], [1.573, 2.724, -0.334], [0.0, 5.448, -0.334], [4.718, 2.724, -0.334], [3.145, 5.448, -0.334], [1.573, 8.172, -0.334], [4.718, 8.172, -0.334], [4.718, 9.988, 0.334], [1.573, 9.988, 0.334], [0.0, 1.816, 0.334], [4.718, 4.54, 0.334], [3.145, 1.816, 0.334], [1.573, 4.54, 0.334], [0.0, 7.264, 0.334], [3.145, 7.264, 0.334], [4.718, 9.988, 2.3], [1.573, 9.988, 2.3], [0.0, 1.816, 2.3], [4.718, 4.54, 2.3], [3.145, 1.816, 2.3], [1.573, 4.54, 2.3], [0.0, 7.264, 2.3], [3.145, 7.264, 2.3], [0.0, 0.0, 2.872], [3.145, 0.0, 2.872], [1.573, 2.724, 2.872], [0.0, 5.448, 2.872], [4.718, 2.724, 2.872], [3.145, 5.448, 2.872], [1.573, 8.172, 2.872], [4.718, 8.172, 2.872], [-0.003, 0.001, 4.772], [3.148, -0.0, 4.775], [1.574, 2.728, 4.786], [-0.004, 5.449, 4.781], [4.72, 2.724, 4.774], [3.15, 5.448, 4.775], [1.567, 8.17, 4.786], [4.717, 8.177, 4.773], [4.72, 9.99, 5.423], [1.571, 9.997, 5.412], [-0.003, 1.813, 5.42], [4.717, 4.534, 5.422], [3.153, 1.814, 5.416], [1.576, 4.551, 5.417], [-0.013, 7.264, 5.421], [3.151, 7.264, 5.412], [3.156, 7.267, 7.391], [1.572, 9.997, 7.39], [1.581, 4.568, 7.41], [3.16, 1.812, 7.401], [4.722, 9.989, 7.408], [4.719, 4.524, 7.413], [6.262, 7.26, 7.429], [6.291, 1.809, 7.406], [-0.016, 5.436, 7.943], [1.581, 2.731, 7.89], [1.576, 8.174, 7.883], [4.726, 2.715, 7.968], [3.172, 5.465, 7.959], [4.692, 8.194, 7.973], [0.001, 10.889, 7.967], [3.149, 10.89, 7.948], [1.567, 8.155, 9.756], [1.59, 2.768, 9.769], [3.216, 5.482, 9.89], [3.148, 10.875, 9.86], [-0.035, 5.437, 9.91], [4.739, 2.692, 9.919], [0.073, 1.813, 10.504], [4.679, 8.21, 9.95], [0.001, 10.882, 9.903], [6.281, 7.285, 10.304], [4.714, 4.486, 10.652], [1.611, 4.574, 10.388], [3.121, 1.799, 10.467], [1.58, 9.962, 10.523], [3.101, 7.273, 10.621], [4.707, 10.035, 10.651], [1.888, 8.524, 12.756], [1.731, 1.704, 12.77], [1.754, 4.554, 12.994], [4.744, 10.304, 13.508], [4.546, 6.663, 13.531], [4.777, 3.287, 13.571], [-0.013, 8.338, 14.559], [-0.049, 1.267, 14.667], [-0.015, 5.105, 14.755], [3.278, 8.644, 15.039], [3.214, 1.226, 15.02], [3.266, 4.878, 15.156], [1.403, 10.338, 15.884], [1.512, 6.78, 16.011], [1.384, 3.084, 16.009], [5.146, 8.544, 16.97], [5.038, 1.268, 16.988], [5.116, 4.923, 17.106], [3.329, 6.779, 17.818], [3.289, 10.304, 17.73], [3.304, 3.109, 17.772], [0.145, 6.772, 18.498], [0.156, 10.388, 18.432], [0.167, 3.037, 18.496], [1.953, 8.566, 19.26], [2.022, 1.252, 19.234], [1.941, 4.924, 19.232], [4.453, 6.744, 20.299], [4.615, 10.358, 20.262], [4.583, 3.08, 20.29], [0.093, 8.344, 21.125], [0.106, 1.277, 21.114], [0.094, 5.132, 21.108], [3.223, 8.676, 21.666], [3.233, 1.246, 21.587], [3.214, 4.817, 21.649]]}, "structure_relaxed_in_r2scan": {"lattice_angstrom": [[6.291, 0.0, 0.0], [0.0, 10.896, 0.0], [1.464, -4.203, 37.958]], "species": ["Sb", "Sb", "Sb", "Sb", "Sb", "Sb", "Rh", "Rh", "Rh", "Rh", "Rh", "Rh", "Sb", "Sb", "Sb", "N", "N", "N", "N", "N", "N", "N", "N", "Ga", "Ga", "Ga", "Ga", "Ga", "Ga", "Ga", "Ga", "N", "N", "N", "N", "N", "N", "N", "N", "Al", "Al", "Al", "Al", "Al", "Al", "Al", "Al", "N", "N", "N", "N", "N", "N", "N", "N", "Ga", "Ga", "Ga", "Ga", "Ga", "Ga", "Ga", "Ga", "N", "N", "N", "N", "N", "N", "N", "N", "Al", "Al", "Al", "Al", "Al", "Al", "Al", "Al", "N", "N", "N", "N", "N", "N", "N", "N", "Ga", "Ga", "Ga", "Ga", "Ga", "Ga", "Ga", "Ga", "N", "N", "N", "N", "N", "N", "N", "N", "Al", "Al", "Al", "Al", "Al", "Al", "Al", "Al", "N", "N", "N", "N", "N", "N", "N", "N", "Ga", "Ga", "Ga", "Ga", "Ga", "Ga", "Ga", "Ga", "N", "N", "N", "N", "N", "N", "N", "N", "Al", "Al", "Al", "Al", "Al", "Al", "Al", "Al", "N", "N", "N", "N", "N", "N", "Ga", "N", "N", "Ga", "Ga", "Ga", "Ga", "Ga", "Ga", "Ga", "Sb", "Sb", "Sb", "Sb", "Sb", "Sb", "Rh", "Rh", "Rh", "Rh", "Rh", "Rh", "Sb", "Sb", "Sb", "Sb", "Sb", "Sb", "Rh", "Rh", "Rh", "Rh", "Rh", "Rh", "Sb", "Sb", "Sb", "Sb", "Sb", "Sb", "Rh", "Rh", "Rh", "Rh", "Rh", "Rh"], "cartesian_positions_angstrom": [[-0.186, 3.529, -15.469], [-0.19, 7.37, -15.477], [0.149, 0.01, -15.292], [3.532, 9.153, -14.454], [3.55, 1.746, -14.451], [3.834, 5.441, -14.22], [1.826, 7.016, -13.941], [1.824, 3.879, -13.919], [5.212, 3.161, -12.934], [5.182, 7.73, -12.937], [6.0, 0.013, -12.645], [3.162, 10.894, -12.557], [0.204, 5.457, -12.498], [1.228, 8.907, -12.391], [1.277, 1.973, -12.375], [4.747, 8.111, -10.631], [4.754, 2.771, -10.595], [6.238, 0.011, -10.447], [3.138, -0.006, -10.456], [1.549, 8.284, -10.442], [0.076, 5.449, -10.45], [1.551, 2.618, -10.425], [3.136, 5.438, -10.484], [3.17, 7.236, -9.986], [4.698, 9.91, -9.932], [4.679, 4.546, -9.917], [3.243, 1.822, -9.882], [6.267, 7.297, -9.833], [1.662, 4.501, -9.854], [6.182, 1.81, -9.771], [1.552, 10.102, -9.733], [4.715, 9.969, -7.901], [3.142, 7.283, -7.932], [3.167, 1.82, -7.892], [4.738, 4.542, -7.901], [6.298, 7.262, -7.885], [1.575, 4.512, -7.886], [6.277, 1.81, -7.834], [1.566, 10.009, -7.818], [3.155, 5.46, -7.374], [4.705, 8.167, -7.33], [1.587, 8.168, -7.322], [0.009, 5.435, -7.328], [3.167, 0.005, -7.312], [1.582, 2.712, -7.313], [4.717, 2.747, -7.299], [6.262, 10.887, -7.29], [-0.008, -0.001, -5.399], [3.152, 0.004, -5.413], [1.577, 2.719, -5.414], [0.007, 5.449, -5.424], [4.717, 2.732, -5.405], [3.148, 5.452, -5.447], [1.576, 8.172, -5.42], [4.719, 8.168, -5.423], [4.715, 9.98, -4.759], [1.575, 9.988, -4.768], [-0.0, 1.82, -4.762], [4.717, 4.552, -4.771], [3.149, 1.817, -4.759], [1.582, 4.542, -4.775], [0.003, 7.263, -4.77], [3.146, 7.259, -4.772], [4.718, 9.988, -2.798], [1.573, 9.988, -2.798], [0.0, 1.816, -2.798], [4.718, 4.54, -2.798], [3.145, 1.816, -2.798], [1.573, 4.54, -2.798], [0.0, 7.264, -2.798], [3.145, 7.264, -2.798], [0.0, 0.0, -2.226], [3.145, 0.0, -2.226], [1.573, 2.724, -2.226], [0.0, 5.448, -2.226], [4.718, 2.724, -2.226], [3.145, 5.448, -2.226], [1.573, 8.172, -2.226], [4.718, 8.172, -2.226], [0.0, 0.0, -0.334], [3.145, 0.0, -0.334], [1.573, 2.724, -0.334], [0.0, 5.448, -0.334], [4.718, 2.724, -0.334], [3.145, 5.448, -0.334], [1.573, 8.172, -0.334], [4.718, 8.172, -0.334], [4.718, 9.988, 0.334], [1.573, 9.988, 0.334], [0.0, 1.816, 0.334], [4.718, 4.54, 0.334], [3.145, 1.816, 0.334], [1.573, 4.54, 0.334], [0.0, 7.264, 0.334], [3.145, 7.264, 0.334], [4.718, 9.988, 2.3], [1.573, 9.988, 2.3], [0.0, 1.816, 2.3], [4.718, 4.54, 2.3], [3.145, 1.816, 2.3], [1.573, 4.54, 2.3], [0.0, 7.264, 2.3], [3.145, 7.264, 2.3], [0.0, 0.0, 2.872], [3.145, 0.0, 2.872], [1.573, 2.724, 2.872], [0.0, 5.448, 2.872], [4.718, 2.724, 2.872], [3.145, 5.448, 2.872], [1.573, 8.172, 2.872], [4.718, 8.172, 2.872], [-0.003, 0.005, 4.769], [3.15, 0.002, 4.771], [1.573, 2.73, 4.782], [-0.003, 5.451, 4.774], [4.72, 2.727, 4.772], [3.151, 5.451, 4.772], [1.569, 8.173, 4.78], [4.718, 8.181, 4.767], [4.722, 9.991, 5.432], [1.571, 10.0, 5.418], [-0.004, 1.815, 5.429], [4.719, 4.538, 5.429], [3.152, 1.816, 5.424], [1.575, 4.555, 5.423], [-0.013, 7.266, 5.426], [3.154, 7.269, 5.419], [3.158, 7.274, 7.383], [1.571, 10.004, 7.379], [1.58, 4.569, 7.396], [3.156, 1.814, 7.394], [4.725, 9.993, 7.404], [4.721, 4.531, 7.403], [6.264, 7.264, 7.404], [6.288, 1.813, 7.404], [-0.012, 5.447, 7.968], [1.579, 2.739, 7.907], [1.57, 8.178, 7.893], [4.721, 2.722, 7.984], [3.17, 5.469, 7.969], [4.703, 8.196, 7.994], [0.003, 10.892, 7.99], [3.15, 10.89, 7.966], [1.563, 8.166, 9.744], [1.589, 2.774, 9.775], [3.21, 5.484, 9.874], [3.155, 10.873, 9.861], [-0.023, 5.446, 9.9], [4.726, 2.702, 9.914], [0.064, 1.827, 10.496], [4.701, 8.212, 9.941], [0.01, 10.887, 9.917], [6.301, 7.286, 10.417], [4.719, 4.515, 10.688], [1.613, 4.583, 10.436], [3.113, 1.794, 10.49], [1.596, 9.953, 10.56], [3.108, 7.286, 10.593], [4.711, 10.03, 10.683], [1.796, 8.424, 12.762], [1.792, 1.654, 12.825], [1.752, 4.529, 13.026], [4.718, 10.25, 13.516], [4.569, 6.602, 13.482], [4.766, 3.277, 13.529], [-0.068, 8.314, 14.612], [-0.089, 1.238, 14.64], [-0.038, 5.044, 14.79], [3.286, 8.537, 15.01], [3.229, 1.18, 15.045], [3.291, 4.884, 15.177], [1.383, 10.29, 15.835], [1.466, 6.743, 16.027], [1.369, 3.038, 16.001], [5.124, 8.514, 17.016], [5.039, 1.24, 16.976], [5.152, 4.88, 17.142], [3.289, 6.688, 17.798], [3.239, 10.293, 17.668], [3.277, 3.085, 17.734], [0.108, 6.738, 18.552], [0.086, 10.413, 18.46], [0.106, 2.939, 18.535], [1.953, 8.544, 19.215], [2.025, 1.221, 19.221], [1.921, 4.867, 19.222], [4.428, 6.704, 20.309], [4.59, 10.328, 20.278], [4.552, 3.046, 20.302], [0.08, 8.338, 21.093], [0.105, 1.247, 21.14], [0.072, 5.058, 21.094], [3.178, 8.634, 21.606], [3.223, 1.218, 21.569], [3.167, 4.777, 21.602]]}}], "notes_on_the_results": {"notes": ["the search could add or remove atoms at the chemical potentials given, as if from a reservoir, and the interface energy includes what that gained; had the two crystals been their only source, with pure elements left over or the alloy's proportions shifted, the same cells would give 2.40 J/m², or less if those elements reacted in turn"]}, "run_times": ["structure search with the learned potential PET-MAD, 2 runs (195 to 210 atoms): 1,084 to 1,098 s each on 16 vCPUs (AMD EPYC).", "r²SCAN relaxation in our DFT code, 2 runs (195 to 210 atoms): 352 to 363 s each on 16 vCPUs (AMD EPYC, Intel Xeon).", "r²SCAN single point in our DFT code (210 atoms): 426 s on 60 vCPUs (AMD EPYC).", "r²SCAN single point in our DFT code (195 atoms): 648 s on 16 vCPUs (Intel Xeon)."]}